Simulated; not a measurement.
{"formula": "NaFe3V3O12", "space_group": "P1", "property": "refractive index and optical absorption", "method": {"name": "r²SCAN+U by independent particles, moved to HSE06's gap, without excitons, local fields, phonons or spin–orbit coupling", "program": "dft", "known_error": "We have no test on magnets, and in our tests on 54 other crystals with direct gaps over 1.2 eV, it missed the refractive index measured below the gap by 3% on average."}, "notes": ["In a magnet one shift for all transitions is crude, and those within an ion's own shell, which colour many such crystals, are missing.", "The onsets share the error of HSE06's gap. In our tests on 44 magnetic insulators of 3d metals, HSE06 missed the measured gap, mostly an edge of absorption, by 0.7 eV on average, and was usually too wide.", "Coordinates of k are in the reciprocal axes of the conventional cell.", "The remaining notes are on the crystal's structure and ground state.", "In our tests on oxides, the gap in r²SCAN with a U missed measured ones by 0.5 eV on average, and was about as often too wide as too narrow.", "r²SCAN+U can choose the wrong magnetic order, or give one to a crystal that really has none."], "caution": "Some of these results are doubtful; see the notes after them.", "values": {"refractive_index_at_long_wavelengths": 2.24, "electronic_permittivity": 5.0, "refractive_index_at_589_nm": 2.26, "refractive_index_at_589_nm_by_polarisation": {"at 29° from a": 2.18, "at 45° from b": 2.26, "at 47° from b": 2.34}, "birefringence_at_long_wavelengths": 0.095, "birefringence_at_589_nm": 0.162, "abbe_number": null, "onset_of_direct_absorption_at_1_per_μm_eV": 1.11, "onset_above_band_gap_eV": 0.07, "onset_of_direct_absorption_at_10_per_μm_eV": 3.53, "direct_absorption_at_589_nm_per_μm": 1.4, "efficiency_of_an_ideal_solar_cell_0.5_μm_thick_by_direct_absorption_percent": 23.8}, "structure": {"cell": {"a": 6.787, "b": 8.186, "c": 9.853, "alpha": 105.84, "beta": 104.81, "gamma": 101.88}, "sites": [["Na", "1a", -0.0124, -0.0035, -0.0015], ["Na", "1a", 0.4568, 0.9573, 0.9029], ["Fe", "1a", 0.1317, 0.5301, 0.8389], ["Fe", "1a", 0.2375, 0.2064, 0.6532], ["Fe", "1a", 0.4727, 0.2663, 0.4294], ["Fe", "1a", 0.5611, 0.6828, 0.4669], ["Fe", "1a", 0.7846, 0.743, 0.2422], ["Fe", "1a", 0.8919, 0.421, 0.0504], ["V", "1a", 0.1131, 0.7642, 0.5738], ["V", "1a", 0.2806, 0.8103, 0.1868], ["V", "1a", 0.3968, 0.3813, 0.115], ["V", "1a", 0.622, 0.5612, 0.7785], ["V", "1a", 0.7436, 0.1423, 0.7115], ["V", "1a", 0.9211, 0.1941, 0.3201], ["O", "1a", 0.0291, 0.6882, 0.1844], ["O", "1a", 0.0955, 0.6525, 0.6919], ["O", "1a", 0.1695, 0.2409, 0.4613], ["O", "1a", 0.1816, 0.4471, 0.0316], ["O", "1a", 0.2164, 0.9897, 0.685], ["O", "1a", 0.2571, 0.7883, 0.0089], ["O", "1a", 0.2806, 0.71, 0.4872], ["O", "1a", 0.3185, 0.0265, 0.2768], ["O", "1a", 0.3368, 0.1696, 0.0267], ["O", "1a", 0.3884, 0.4436, 0.7965], ["O", "1a", 0.4273, 0.4109, 0.3005], ["O", "1a", 0.5027, 0.7491, 0.2685], ["O", "1a", 0.5227, 0.1979, 0.6128], ["O", "1a", 0.5915, 0.5204, 0.5896], ["O", "1a", 0.6455, 0.4919, 0.1041], ["O", "1a", 0.6659, 0.7727, 0.8659], ["O", "1a", 0.7042, 0.9301, 0.6309], ["O", "1a", 0.7414, 0.2443, 0.4002], ["O", "1a", 0.7582, 0.1739, 0.8957], ["O", "1a", 0.839, 0.971, 0.2165], ["O", "1a", 0.8324, 0.4977, 0.8695], ["O", "1a", 0.8653, 0.7263, 0.4353], ["O", "1a", 0.9477, 0.3033, 0.2003], ["O", "1a", 0.9877, 0.2522, 0.7038]], "relaxed_in": "r²SCAN+U (U = 2.5 eV on Fe and 1 eV on V)", "starting_structure": "a measured one from the Crystallography Open Database"}, "ground_state": {"method": "r²SCAN+U", "program": "dft", "energy_above_hull_meV_per_atom": 13, "magnetic_order": "ferrimagnetic", "kind_of_order_is_decided_in_this_method": false}, "notes_on_the_results": {"notes": ["Every transition is moved up by 0.42 eV, which makes the least direct gap 1.11 eV, as in HSE06. The band gap in HSE06 is 1.04 eV, and without phonons nothing is absorbed between the two.", "The transition across r²SCAN+U's least direct gap, at the zone-boundary point k = (0.5, 0, −0.5), is forbidden or nearly so: its Kane energy 2|p|²/m is under 0.01 eV. No transition at that point up to 3.0 eV higher has a mean Kane energy of 1 eV.", "Some polarisation reaches 1 per μm at 1.11 eV, and at 1.57 eV all of them do, a spread of 0.47 eV. The first polarisation lies at 17° from b and the last at 38° from b, 24° apart. In between, the strongest absorption falls back to 1.8 per μm, at 1.53 eV.", "Up to 8 eV, the mean ε₂, smoothed by 0.1 eV, has peaks of 0.87 at 1.3 eV, 0.82 at 2.8 eV and 5.1 at 6.1 eV.", "Light of 589 nm lies above the direct gap, so the index there is the real part of a complex one, which we haven't tested and which can change fast with the wavelength. The mean index rises by 0.1502 from 656 to 486 nm, for an Abbe number of 8.4, which doesn't count, since the crystal absorbs at or near those wavelengths.", "Sunlight (AM1.5G) offers 46.1 mA/cm² above the band gap of 1.04 eV, of which a film 500 nm thick on a mirror, with no reflection at its front, absorbs 34.9 by direct transitions. With only the radiative loss of a perfect absorber with that gap, a film's efficiency would be 23.8%.", "The remaining notes are on the crystal's structure and ground state.", "Started from a learned potential's guess instead, DFT relaxes the crystal into another form, with space group P1 and 12.67 Å³ per atom, which is 9 meV per atom lower, and which the energy above the hull doesn't count."]}, "run_times": {"this_property": ["HSE06 single point with band energies, 2 runs (38 atoms, 18 k-points, bands at 6 k-points, spin-polarised): 1.9 to 2.6 min each on 32 vCPUs (AMD EPYC).", "PBEsol+U single point, 2 runs (38 atoms, 8 k-points, spin-polarised): 35 to 70 s each on 4 vCPUs (AMD EPYC).", "PBEsol+U search for the lowest filling of the orbitals (38 atoms, 8 k-points, spin-polarised, light settings): 3.9 min on 4 vCPUs (AMD EPYC).", "r²SCAN+U single point with independent-particle optics (38 atoms, 96 k-points, 24-point k-mesh for the optics, 335 bands, k·p interpolation between the k-points, spin-polarised): 4.2 min on 16 vCPUs (AMD EPYC).", "r²SCAN+U single point with independent-particle optics (38 atoms, 96 k-points, 1 k-point for the optics, 108 empty bands, spin-polarised): 11 min on 16 vCPUs (AMD EPYC).", "Together these used 7.0 vCPU-hours."]}}